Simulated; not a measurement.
{"material": "amorphous SiO₂/largely crystalline HfO₂ with an oxide layer of 75% Sn and 25% Y", "family": "dipole layers between amorphous silica and largely crystalline hafnia", "design": {"dopant": "Sn", "codopant": "Y", "share": 25}, "added_cations_1e14_per_cm2": {"Sn": 5.44, "Y": 1.81}, "method": "Learned potentials made this structure. NEP89 quenched the two films, and PET-MAD relaxed them, and then, with every mass set to 25 u, melted the middle of the stack at 5000 K, held it at 3200 K for 4.5 ps, cooled it to 1400 K in 9 ps and then to 100 K, and relaxed it. r²SCAN at 500 eV (PAW, Γ point, dipole correction) then relaxed it for up to 12 steps, towards 0.12 eV/Å. Atoms tagged 0 stayed where the potentials put them, and those tagged 2 moved as one body. The undoped stacks' and crystalline oxides' values were calculated beforehand in the DFT code, with the same PAW files. A threshold shift is the vacuum step of a blank, which is the same stack with a layer of HfO₂, less this stack's.", "check_against_measurements": "This method missed its check: for six elements, differences between mean shifts were 0.32 V off, where 0.25 was allowed and predicting no change gives 0.44. That supports a large change's direction, and not its size. The other quantities are unchecked. No measured shift was compared for Sn. Measured with Y alone, in other stacks: −0.14 V for 0.1 nm of its oxide, and −0.22 V for 0.7 nm (Zheng et al., IEEE Transactions on Electron Devices, 2022).", "limits": "There is no silicon channel, gate metal or fixed charge, and the layer was put at the interface by hand. The potentials have no explicit long-range electrostatics. PET-MAD's energies favour large dipoles more than r²SCAN's do, so it probably exaggerates differences between layers. The slab's free faces can set its gap. The melt's height is fixed by an assumed volume for each oxide, which the added thickness mostly repeats.", "note": "This is one small glass. Its step scatters from glass to glass by 0.6 to 1.2 V, depending on the layer, so only the mean of many is a prediction. A state's shares are as the DFT code divides it among the atoms, and another division would give other shares.", "zero_of_the_shifts": "The blank only adds HfO₂ to HfO₂, which should shift nothing, yet its vacuum step lies 0.26 ± 0.05 V from that of the stack with no layer, for an unknown cause. So the zero of these shifts is unsure by about that much, and those from the blank were mostly more negative than the measured ones. This layer's mean shift is negative from the blank and positive from the stack with no layer, so the calculation doesn't show which way it moves a threshold.", "threshold_shift_of_all_cells_V": {"mean": -0.056, "standard_error": 0.067, "cells": 123, "mean_from_the_stack_with_no_layer": 0.187}, "r2SCAN": {"vacuum_step_hafnia_less_silica_eV": -0.65, "slab_gap_eV": 2.766, "highest_filled_state_shares": {"Si": 0.0, "O": 0.96, "Hf": 0.04, "Sn": 0.0, "Y": 0.0}, "lowest_empty_state_shares": {"Si": 0.02, "O": 0.6, "Hf": 0.07, "Sn": 0.31, "Y": 0.0}, "threshold_shift_V": -1.128, "largest_force_left_eV_per_angstrom": 1.008, "dopants": {"Sn": {"effective_coordination_number": 5.05, "oxygen_bond_angstrom": 2.035, "share_of_its_oxygens_on_Si": 0.48, "share_of_its_oxygens_on_Hf": 0.52}, "Y": {"effective_coordination_number": 4.97, "oxygen_bond_angstrom": 2.235, "share_of_its_oxygens_on_Si": 0.45, "share_of_its_oxygens_on_Hf": 0.55}}, "Si_O_Si_bridges": 39, "oxygens_on_one_Si": 18, "O_O_bonds": 0}, "structure_from_the_learned_potentials": {"cell_angstrom": [10.5, 10.5, 29.0], "elements": "Si O O Si O O O O O O O O O O Si O O O O Si O Si O Si O O O Si O O Si O Si Si O O O O O Si O O Si Si Si Si Si O O O O O O Si Si O O O Si Si Si Si O O O O O O Si Si O O O O O Hf O O Hf Hf O O O Hf Hf O Hf O Hf O O Hf O O O O O O O O O O Hf Hf O Hf O Hf Hf Hf O O Hf O O O O O O O O Hf O O O O O O Hf O O Hf O Hf Hf O Hf O Hf Hf Hf O O O O O Sn Y Sn O Y O O O O O Sn Sn Sn Sn O O O O O O O", "tags": "01100000110010110111111101010010011001101110101111100110110000110000011012222112121222122211122222122121112111112111221112112121122211112221212211111111111111111111111", "positions_angstrom": [[5.218, 5.362, 7.8], [1.975, 7.99, 14.116], [7.929, 3.617, 9.093], [4.324, 3.213, 5.912], [1.137, 1.319, 5.727], [6.629, 0.207, 5.93], [0.399, 10.289, 7.882], [4.559, 6.758, 7.241], [10.384, 3.8, 9.339], [1.842, 1.92, 14.932], [2.836, 3.386, 5.27], [2.194, 7.564, 6.457], [1.107, 8.229, 9.519], [7.838, 1.337, 8.047], [1.499, 3.811, 9.027], [10.256, 6.738, 11.038], [4.456, 1.588, 6.04], [9.079, 8.754, 9.656], [4.351, 4.054, 11.609], [6.797, 0.796, 11.968], [5.336, 5.432, 9.41], [4.447, 9.777, 9.236], [3.835, 0.265, 10.34], [5.608, 4.392, 10.634], [0.028, 6.51, 5.309], [8.106, 0.876, 12.937], [10.154, 7.907, 7.462], [8.821, 5.845, 16.633], [5.563, 3.87, 5.035], [4.366, 4.037, 7.334], [9.174, 2.052, 13.366], [4.326, 9.26, 6.089], [7.028, 4.199, 5.737], [9.116, 4.68, 8.819], [7.572, 7.594, 11.399], [3.38, 8.829, 8.453], [7.637, 2.713, 5.946], [5.554, 8.759, 9.907], [2.35, 6.818, 11.434], [1.472, 2.885, 6.006], [0.805, 9.565, 15.819], [8.482, 6.041, 9.453], [6.049, 8.294, 11.362], [0.607, 7.782, 6.139], [0.799, 9.107, 14.237], [0.201, 0.11, 6.26], [8.849, 7.285, 10.399], [1.664, 5.504, 9.25], [4.433, 2.238, 16.086], [7.419, 1.128, 10.503], [4.996, 7.498, 12.262], [1.792, 2.91, 7.598], [9.182, 0.542, 5.949], [1.251, 6.774, 10.268], [7.229, 2.188, 9.3], [9.522, 5.233, 7.358], [5.721, 2.863, 9.787], [2.376, 2.968, 10.048], [10.381, 8.952, 8.695], [7.81, 1.194, 6.445], [5.103, 0.162, 6.482], [3.623, 8.076, 7.028], [0.151, 1.994, 12.684], [9.43, 1.693, 14.897], [5.194, 0.178, 8.089], [0.514, 9.245, 5.425], [6.644, 5.122, 7.032], [0.252, 3.848, 5.533], [9.777, 5.136, 5.771], [1.492, 1.421, 13.395], [3.852, 10.202, 20.263], [8.309, 4.967, 5.05], [0.242, 9.768, 20.234], [5.544, 8.471, 22.14], [5.546, 5.752, 21.955], [2.048, 7.006, 23.537], [2.047, 5.753, 21.955], [5.866, 10.216, 18.081], [9.021, 5.93, 19.921], [5.542, 1.751, 23.529], [7.292, 9.784, 20.184], [3.792, 0.458, 23.893], [2.635, 1.713, 18.264], [7.293, 9.589, 22.426], [0.295, 4.344, 22.443], [2.042, 3.226, 22.147], [3.24, 6.852, 13.165], [7.291, 2.898, 23.963], [9.041, 1.751, 23.531], [9.044, 3.229, 22.15], [7.433, 1.758, 20.028], [3.982, 3.456, 17.799], [8.987, 9.529, 18.097], [7.293, 8.153, 23.959], [2.038, 0.502, 21.942], [9.048, 5.757, 21.962], [9.041, 0.504, 21.942], [2.046, 8.473, 22.139], [2.062, 7.233, 17.01], [0.292, 2.898, 23.965], [5.542, 0.5, 21.941], [7.67, 7.038, 16.735], [3.794, 4.341, 22.436], [1.971, 0.314, 19.814], [0.065, 4.511, 20.251], [7.168, 8.538, 18.36], [3.796, 8.155, 23.958], [0.839, 3.315, 18.892], [7.178, 3.41, 18.756], [5.854, 6.058, 16.059], [10.372, 7.124, 19.054], [8.651, 5.059, 18.048], [5.545, 7.005, 23.538], [5.766, 4.63, 17.553], [0.499, 1.736, 20.09], [0.498, 4.033, 16.862], [7.291, 0.456, 23.898], [3.798, 5.71, 23.91], [9.828, 8.684, 13.827], [7.321, 2.155, 16.836], [6.656, 9.997, 15.298], [3.795, 9.589, 22.422], [7.449, 4.518, 20.323], [3.325, 4.628, 16.275], [7.295, 5.71, 23.916], [7.515, 7.206, 19.638], [9.045, 8.476, 22.148], [1.894, 9.607, 18.136], [9.18, 0.688, 19.748], [5.545, 3.225, 22.144], [0.302, 5.71, 23.919], [2.041, 1.751, 23.53], [9.142, 2.667, 18.59], [5.709, 0.629, 19.904], [5.856, 0.829, 16.421], [10.216, 6.648, 16.288], [0.296, 9.591, 22.424], [0.29, 0.456, 23.899], [9.047, 7.008, 23.544], [0.256, 8.448, 17.753], [7.294, 4.343, 22.441], [5.512, 1.677, 12.325], [3.792, 2.899, 23.959], [0.299, 8.154, 23.958], [2.814, 2.028, 12.693], [6.463, 9.684, 12.187], [9.328, 2.684, 16.541], [3.733, 3.406, 14.338], [3.891, 2.126, 11.007], [1.404, 10.324, 13.344], [7.744, 8.772, 13.958], [0.244, 1.416, 17.361], [6.82, 4.878, 11.551], [2.276, 5.25, 14.063], [4.346, 7.088, 15.085], [7.14, 6.658, 14.274], [1.928, 0.678, 16.581], [7.277, 4.85, 13.488], [1.556, 5.553, 15.988], [3.668, 8.305, 16.572], [5.317, 2.392, 18.923], [5.623, 4.541, 14.552], [8.569, 3.488, 13.024], [2.63, 4.19, 19.004], [8.453, 4.631, 15.583], [5.316, 7.623, 17.455], [3.724, 10.219, 16.128]]}, "structure_after_r2SCAN": {"cell_angstrom": [10.5, 10.5, 29.0], "elements": "Si O O Si O O O O O O O O O O Si O O O O Si O Si O Si O O O Si O O Si O Si Si O O O O O Si O O Si Si Si Si Si O O O O O O Si Si O O O Si Si Si Si O O O O O O Si Si O O O O O Hf O O Hf Hf O O O Hf Hf O Hf O Hf O O Hf O O O O O O O O O O Hf Hf O Hf O Hf Hf Hf O O Hf O O O O O O O O Hf O O O O O O Hf O O Hf O Hf Hf O Hf O Hf Hf Hf O O O O O Sn Y Sn O Y O O O O O Sn Sn Sn Sn O O O O O O O", "tags": "01100000110010110111111101010010011001101110101111100110110000110000011012222112121222122211122222122121112111112111221112112121122211112221212211111111111111111111111", "positions_angstrom": [[5.218, 5.362, 7.8], [2.182, 7.729, 14.026], [7.975, 3.616, 9.087], [4.324, 3.213, 5.912], [1.137, 1.319, 5.727], [6.629, 0.207, 5.93], [0.399, 10.289, 7.882], [4.559, 6.758, 7.241], [10.434, 3.793, 9.348], [2.086, 1.72, 14.851], [2.836, 3.386, 5.27], [2.194, 7.564, 6.457], [1.121, 8.231, 9.507], [7.838, 1.337, 8.047], [1.547, 3.823, 9.019], [10.327, 6.738, 11.042], [4.456, 1.588, 6.04], [9.1, 8.758, 9.663], [4.459, 4.044, 11.602], [6.898, 0.772, 11.963], [5.386, 5.423, 9.406], [4.486, 9.744, 9.226], [3.926, 0.236, 10.35], [5.706, 4.39, 10.622], [0.028, 6.51, 5.309], [8.256, 0.766, 12.875], [10.154, 7.907, 7.462], [9.112, 5.592, 16.369], [5.563, 3.87, 5.035], [4.366, 4.037, 7.334], [9.397, 1.909, 13.233], [4.326, 9.26, 6.089], [7.028, 4.199, 5.737], [9.168, 4.673, 8.827], [7.661, 7.61, 11.39], [3.38, 8.829, 8.453], [7.637, 2.713, 5.946], [5.616, 8.724, 9.849], [2.459, 6.765, 11.379], [1.472, 2.885, 6.006], [1.205, 9.304, 15.818], [8.546, 6.037, 9.457], [6.121, 8.285, 11.313], [0.607, 7.782, 6.139], [1.076, 8.889, 14.225], [0.201, 0.11, 6.26], [8.928, 7.276, 10.394], [1.69, 5.515, 9.204], [4.82, 2.005, 15.916], [7.501, 1.136, 10.497], [5.12, 7.412, 12.175], [1.792, 2.91, 7.598], [9.182, 0.542, 5.949], [1.319, 6.777, 10.258], [7.287, 2.19, 9.305], [9.522, 5.233, 7.358], [5.772, 2.851, 9.759], [2.491, 3.011, 10.009], [10.381, 8.952, 8.695], [7.81, 1.194, 6.445], [5.103, 0.162, 6.482], [3.623, 8.076, 7.028], [0.362, 1.734, 12.531], [9.769, 1.514, 14.74], [5.194, 0.178, 8.089], [0.514, 9.245, 5.425], [6.644, 5.122, 7.032], [0.252, 3.848, 5.533], [9.777, 5.136, 5.771], [1.694, 1.215, 13.316], [4.368, 10.0, 20.107], [8.309, 4.967, 5.05], [0.82, 9.474, 19.809], [6.061, 8.251, 21.948], [6.062, 5.532, 21.764], [2.564, 6.786, 23.346], [2.563, 5.533, 21.764], [6.3, 9.94, 17.938], [9.41, 5.678, 19.702], [6.059, 1.531, 23.337], [7.777, 9.572, 20.039], [4.309, 0.238, 23.702], [3.089, 1.498, 18.056], [7.81, 9.369, 22.234], [0.811, 4.124, 22.251], [2.558, 3.006, 21.955], [3.44, 6.619, 13.091], [7.808, 2.678, 23.771], [9.558, 1.531, 23.34], [9.561, 3.009, 21.959], [7.896, 1.558, 19.841], [4.436, 3.264, 17.633], [9.35, 9.45, 18.003], [7.81, 7.933, 23.768], [2.554, 0.282, 21.75], [9.565, 5.537, 21.77], [9.558, 0.284, 21.751], [2.563, 8.253, 21.947], [2.304, 6.978, 16.92], [0.809, 2.678, 23.773], [6.059, 0.28, 21.75], [8.115, 6.913, 16.611], [4.311, 4.121, 22.244], [2.542, 0.143, 19.61], [0.552, 4.366, 20.065], [7.591, 8.281, 18.202], [4.312, 7.934, 23.766], [1.349, 3.121, 18.824], [7.62, 3.19, 18.515], [6.241, 5.918, 15.884], [10.593, 6.874, 18.584], [9.027, 4.779, 17.796], [6.062, 6.785, 23.346], [6.157, 4.429, 17.382], [1.013, 1.501, 19.975], [0.879, 3.628, 16.789], [7.808, 0.236, 23.707], [4.314, 5.49, 23.719], [10.077, 8.574, 13.823], [7.83, 1.849, 16.747], [7.028, 9.844, 15.164], [4.312, 9.369, 22.23], [7.933, 4.264, 20.114], [3.529, 4.301, 16.179], [7.812, 5.49, 23.724], [7.914, 6.975, 19.519], [9.562, 8.256, 21.956], [2.686, 9.303, 18.002], [9.627, 0.503, 19.569], [6.061, 3.005, 21.952], [0.819, 5.49, 23.727], [2.558, 1.531, 23.338], [9.654, 2.406, 18.508], [6.22, 0.401, 19.731], [6.223, 0.606, 16.323], [10.522, 6.091, 15.722], [0.813, 9.371, 22.232], [0.806, 0.236, 23.707], [9.564, 6.788, 23.352], [0.726, 8.547, 17.885], [7.811, 4.123, 22.249], [5.649, 1.705, 12.324], [4.309, 2.679, 23.768], [0.816, 7.934, 23.766], [2.975, 1.88, 12.598], [6.503, 9.678, 12.127], [9.882, 2.15, 16.537], [4.024, 3.194, 14.196], [4.005, 2.119, 10.931], [1.689, 10.118, 13.34], [8.004, 8.64, 13.755], [0.696, 0.84, 17.322], [6.967, 4.812, 11.496], [2.556, 4.982, 13.943], [4.572, 6.852, 15.039], [7.314, 6.587, 14.104], [2.463, 0.44, 16.388], [7.522, 4.708, 13.418], [1.84, 5.298, 15.865], [3.951, 8.058, 16.579], [5.796, 2.093, 18.637], [5.791, 4.446, 14.368], [8.822, 3.348, 12.864], [3.181, 3.879, 19.015], [8.299, 4.543, 15.371], [5.694, 7.406, 17.322], [4.168, 9.936, 15.906]]}, "run_times": ["melt and quench of 2 cells with the learned potential PET-MAD, 64 runs (167 atoms): 2,192 to 5,399 s each on 4 vCPUs (AMD EPYC, Intel Xeon).", "r²SCAN relaxation, 127 runs (167 atoms): 117 to 1,279 s each on 16 vCPUs (AMD EPYC, Intel Xeon).", "HSE06 single point, 4 runs (167 atoms): 496 to 995 s each on 16 vCPUs (AMD EPYC, Intel Xeon)."]}